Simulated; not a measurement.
{"formula": "Ba2Ca", "space_group": "Pnma", "property": "electric field gradients and quadrupole couplings", "method": {"name": "r²SCAN", "program": "dft", "known_error": "In our tests on 74 crystals, none a known magnet or with a U, 83 quadrupole couplings lay typically 10% from the measured ones, but small ones can be far off, and in four salts with nearly degenerate d orbitals Fe's Mössbauer splittings were mostly 1.6 to 3 times too large."}, "notes": ["The gradients are for atoms at rest. Vzz is the tensor's principal value of largest size. A coupling is the size of eQVzz/h, for the isotope's tabulated quadrupole moment Q (Stone, IAEA, INDC(NDS)-0833, 2021). A site's number counts its element's sites in the structure's order."], "caution": "Some of these results are doubtful; see the notes after them.", "structure": {"cell": {"a": 8.316, "b": 6.72, "c": 12.313}, "sites": [["Ba", "4c", 0.2132, 0.25, 0.2551], ["Ba", "4c", 0.094, 0.25, 0.5886], ["Ca", "4c", 0.0878, 0.25, 0.9337]], "relaxed_in": "r²SCAN", "starting_structure": "a calculated one from the Alexandria database"}, "values": {"sites": {"Ba1": {"Vzz_1e21_V_per_m2": 3.91, "asymmetry": 0.03, "isotope": "137Ba", "quadrupole_coupling_size_MHz": 22.3, "highest_NQR_line_MHz": 11.2}, "Ba2": {"Vzz_1e21_V_per_m2": -3.29, "asymmetry": 0.84, "isotope": "137Ba", "quadrupole_coupling_size_MHz": 18.7, "highest_NQR_line_MHz": 10.4}, "Ca": {"Vzz_1e21_V_per_m2": -1.28, "asymmetry": 0.31, "isotope": "43Ca", "quadrupole_coupling_size_MHz": 1.26, "highest_NQR_line_MHz": 0.268}}}, "ground_state": {"method": "r²SCAN", "program": "dft", "energy_above_hull_meV_per_atom": 29, "magnetic_order": "antiferromagnetic", "kind_of_order_is_decided_in_this_method": false}, "notes_on_the_results": {"notes": ["The run for the nuclei lost most of the crystal's weak moments, so its values aren't those of the magnetic state.", "At Ca, a coarser mesh of k-points may change the gradient by up to a quarter, or by 0.04 × 10²¹ V/m² where it is small.", "Where the asymmetry is near 1, Vzz's sign and axis say little.", "The remaining notes are on the crystal's structure and ground state.", "The crystal's relaxation moved far from the starting structure.", "Started from a learned potential's guess instead, DFT relaxes the crystal into another form, with space group Pnma and 58.47 Å³ per atom, which is 13 meV per atom lower.", "Another structure of this formula, one from Alexandria in space group I4/mmm, lies 14 meV per atom below the crystal.", "Only some starts reach its moments, and DFT often gives such a metal moments that the real one lacks, so this one's may not be real."]}, "run_times": {"this_property": ["r²SCAN single point with electric field gradients, 2 runs (12 atoms, spin-polarised): 7.9 min (120 k-points) and 11 min (280 k-points) on 16 vCPUs (Intel Xeon)."]}}